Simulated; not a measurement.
{"formula": "ZrMn4Si2", "space_group": "P4_2/mnm", "property": "electric field gradients and quadrupole couplings", "method": {"name": "r²SCAN", "program": "dft", "known_error": "In our tests on 74 crystals, none a known magnet or with a U, 83 quadrupole couplings lay typically 10% from the measured ones, but small ones can be far off, and in four salts with nearly degenerate d orbitals Fe's Mössbauer splittings were mostly 1.6 to 3 times too large."}, "notes": ["The gradients are for atoms at rest. Vzz is the tensor's principal value of largest size. A coupling is the size of eQVzz/h, for the isotope's tabulated quadrupole moment Q (Stone, IAEA, INDC(NDS)-0833, 2021).", "The gradients are those of the magnetic state, whose order, uneven filling of the orbitals or slight distortion can give a site a gradient or an asymmetry that the structure's symmetry forbids. Where it makes a site's atoms differ, the largest is given. An NQR line leaves out the hyperfine field of that order, which would split it.", "The remaining notes are on the crystal's structure and ground state.", "r²SCAN can give a metal moments that are too large, or that the real one lacks, and can choose the wrong order."], "caution": "Some of these results are doubtful; see the notes after them.", "values": {"sites": {"Zr": {"Vzz_1e21_V_per_m2": -2.92, "asymmetry": 0.17, "isotope": "91Zr", "quadrupole_coupling_size_MHz": 12.4, "highest_NQR_line_MHz": 3.71}, "Mn": {"Vzz_1e21_V_per_m2": -2.88, "asymmetry": 0.2, "Vzz_axis": "at right angles to c", "isotope": "55Mn", "quadrupole_coupling_size_MHz": 23.0, "highest_NQR_line_MHz": 6.83}, "Si": {"Vzz_1e21_V_per_m2": 1.84, "asymmetry": 0.71}}}, "structure": {"cell": {"a": 7.174, "c": 3.857}, "sites": [["Zr", "2a", 0, 0, 0], ["Mn", "8i", 0.1515, 0.5954, 0], ["Si", "4f", 0.2909, 0.2909, 0]], "relaxed_in": "r²SCAN", "starting_structure": "a calculated one, made by putting other elements into a structure from the Materials Project or the Crystallography Open Database and relaxing it with the learned potential PET-OMat"}, "ground_state": {"method": "r²SCAN", "program": "dft", "energy_above_hull_meV_per_atom": 39, "magnetic_order": "antiferromagnetic"}, "notes_on_the_results": {"notes": ["By Löwdin's projections, Mn's d orbitals hold 5.79 electrons, and dxy + dx²−y² − (dxz + dyz)/2 − dz² is −0.11, with z along the axis of Vzz. These counts move charge from anions to cations, so they compare only between sites with like neighbours, and to about 0.03 electron. A positive imbalance makes Vzz more positive, but uneven p orbitals, which aren't counted, often outweigh it.", "At Zr and Si, a coarser mesh of k-points may change the gradient by up to a quarter, or by 0.04 × 10²¹ V/m² where it is small."]}, "run_times": {"this_property": ["r²SCAN single point with electric field gradients, 2 runs (14 atoms, spin-polarised): 26 s (448 k-points) and 60 s (980 k-points) on 16 vCPUs (AMD EPYC).", "r²SCAN single point (14 atoms, 448 k-points, spin-polarised): 36 s on 16 vCPUs (AMD EPYC).", "Together these used 33 vCPU-minutes."]}}